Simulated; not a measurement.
{"formula": "Y12Si5S28", "space_group": "P1", "property": "spin–orbit splittings at the band edges", "method": {"name": "r²SCAN with spin–orbit coupling", "program": "dft", "known_error": "In our tests on 11 semiconductors with no atom heavier than tellurium, r²SCAN's split-off energies were typically 5% under the measured ones (in Carrier and Wei, arXiv:cond-mat/0403409), while its gaps are usually too narrow, and its spin splittings have had only one test against measurement (Sakano et al., arXiv:1205.3005)."}, "notes": ["The bands, and so the gap, were made self-consistent with spin–orbit coupling, with no atom moved.", "Coordinates of k are in the reciprocal axes of the conventional cell.", "The remaining notes are on the crystal's structure and ground state.", "The gap in r²SCAN is typically 20 to 30% too narrow, by our tests."], "values": {"r²SCAN_gap_without_the_coupling_eV": 2.11, "r²SCAN_gap_with_the_coupling_eV": 2.11, "valence_top_at": "near k = (0, 0.08, 0)", "conduction_bottom_at": "zone-boundary point k = (0, 0.5, 0.5)", "valence_spin_splitting_meV": 5, "valence_spin_splitting_coefficient_α_eV_Å": 0.06, "conduction_spin_splitting_meV": 0, "conduction_spin_splitting_coefficient_α_eV_Å": "under 0.05"}, "measured": ["Measured on Y6Si2.5S14 (alloy, hexagonal, P63): band gap 2.4 eV."], "structure": {"cell": {"a": 9.775, "b": 11.329, "c": 11.342, "alpha": 61.04, "beta": 64.49, "gamma": 64.45}, "sites": [["Y", "1a", 0, 0, 0], ["Y", "1a", 0.0014, 0.5176, 0.4631], ["Y", "1a", 0.0893, 0.2352, 0.1769], ["Y", "1a", 0.1002, 0.6959, 0.7004], ["Y", "1a", 0.213, 0.5754, 0.0617], ["Y", "1a", 0.2358, 0.0849, 0.5371], ["Y", "1a", 0.5041, 0.9524, 0.95], ["Y", "1a", 0.5174, 0.4734, 0.4186], ["Y", "1a", 0.6457, 0.3409, 0.7893], ["Y", "1a", 0.6485, 0.8095, 0.3023], ["Y", "1a", 0.7284, 0.0433, 0.4975], ["Y", "1a", 0.7391, 0.5311, 0.0153], ["Si", "1a", 0.2044, 0.3474, 0.738], ["Si", "1a", 0.2019, 0.857, 0.2494], ["Si", "1a", 0.5365, 0.2731, 0.1543], ["Si", "1a", 0.5348, 0.7752, 0.6592], ["Si", "1a", 0.8706, 0.9897, 0.7744], ["S", "1a", 0.0057, 0.9857, 0.5528], ["S", "1a", 0.0341, 0.5033, 0.9946], ["S", "1a", 0.1047, 0.8358, 0.8418], ["S", "1a", 0.1243, 0.3298, 0.3345], ["S", "1a", 0.2004, 0.6727, 0.4296], ["S", "1a", 0.2042, 0.1674, 0.9237], ["S", "1a", 0.2822, 0.8141, 0.0621], ["S", "1a", 0.2926, 0.3109, 0.5481], ["S", "1a", 0.3382, 0.9785, 0.2205], ["S", "1a", 0.3565, 0.4587, 0.7026], ["S", "1a", 0.3899, 0.8031, 0.5455], ["S", "1a", 0.3973, 0.3048, 0.0343], ["S", "1a", 0.4486, 0.4606, 0.1963], ["S", "1a", 0.4476, 0.9648, 0.6981], ["S", "1a", 0.5296, 0.5975, 0.8468], ["S", "1a", 0.5425, 0.0845, 0.3325], ["S", "1a", 0.6064, 0.6831, 0.1798], ["S", "1a", 0.6449, 0.146, 0.7083], ["S", "1a", 0.7105, 0.5078, 0.5121], ["S", "1a", 0.7209, -0.002, 1.0024], ["S", "1a", 0.7634, 0.7781, 0.5156], ["S", "1a", 0.7659, 0.2756, 0.0097], ["S", "1a", 0.7716, 0.3006, 0.306], ["S", "1a", 0.7803, 0.805, 0.8102], ["S", "1a", 0.9603, 0.1693, 0.7311], ["S", "1a", 0.9638, 0.716, 0.214], ["S", "1a", 0.9738, 0.49, 0.7338], ["S", "1a", 0.9758, 0.0072, 0.2493]], "relaxed_in": "r²SCAN", "starting_structure": "a calculated one from the Materials Project"}, "ground_state": {"method": "r²SCAN", "program": "dft", "energy_above_hull_meV_per_atom": 14, "magnetic_order": "none"}, "notes_on_the_results": {"notes": ["Without the coupling, neither edge is a threefold level that lies clear of the other bands, so no split-off energy is given.", "Spins at the valence edge: the band's two branches lie 5.3 meV apart. The edge lies 0.055 Å⁻¹ from Γ, where time reversal makes them meet, and under 1 meV higher than the band there. Near Γ they part by 2αk, with a linear coefficient α of 0.06 eV Å roughly along [0 2 −1] and next to nothing across it. The spins keep mostly to one axis, roughly along [1 2 −3]. Their component along it makes up 99% of their squared length, with each direction of k weighted by its splitting squared. Rashba's pattern makes up 22% of the spins' squared length, with the same weights.", "Spins at the conduction edge: the band's two branches lie within 1 meV of each other. Near the zone-boundary point k = (0, 0.5, 0.5) they have no splitting that is linear in k, or one with a coefficient under 0.05 eV Å. The fit gives about 0.013, which is too small to be resolved here."]}, "run_times": {"this_property": ["r²SCAN+SOC single point with band energies (45 atoms, 12 k-points, with a search for the band edges over many further k-points): 9.0 min on 16 vCPUs (AMD EPYC)."]}}